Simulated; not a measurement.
{"formula": "VS", "space_group": "Cmcm", "property": "shifts of the vibrations at Γ with pressure", "method": {"name": "harmonic modes at Γ, from force constants by displacements in r²SCAN, in cells with 2% less and more volume, with the shape and atoms relaxed, in the same magnetic order", "program": "The DFT code, with our own scripts for the modes and their slopes", "known_error": "We haven't tested a magnet's slopes against measurement, but in 14 insulators without moments, half of 62 measured slopes, all under 10 cm⁻¹ per GPa, were met within 0.4."}, "notes": ["A Grüneisen parameter is −d ln ν/d ln V, and a slope is that times the frequency over the bulk modulus, both at zero pressure and 0 K.", "Polar modes are taken at their transverse frequencies.", "In our tests, two codes' Grüneisen parameters differed by up to 0.15 for lines above 170 cm⁻¹, and mostly by up to 0.4 for those from 90 to 150, and none under 90 was compared.", "The remaining notes are on the crystal's structure and ground state.", "The crystal's structure is within 0.1 Å of space group P6_3/mmc.", "r²SCAN can choose the wrong magnetic order, or give one to a crystal that really has none."], "caution": "The crystal's structure or ground state is in some doubt; see the notes after the results.", "structure": {"cell": {"a": 3.483, "b": 6.154, "c": 5.848}, "sites": [["V", "4a", 0, 0, 0], ["S", "4c", 0, 0.3296, 0.25]], "relaxed_in": "r²SCAN", "starting_structure": "a measured one from the Crystallography Open Database"}, "values": {"highest_mode_slope_cm-1_per_GPa": 5.2, "highest_mode_gruneisen_parameter": 1.41, "least_gruneisen_parameter_of_modes_from_50_cm-1": 1.27, "modes": [{"frequency_cm-1": 204, "symmetry": "B1u", "allowed_in": "infrared", "gruneisen_parameter": 1.67, "slope_cm-1_per_GPa": 3.6, "kinetic_energy_and_motion": "V 100%"}, {"frequency_cm-1": 207, "symmetry": "Au", "allowed_in": "neither Raman nor infrared", "gruneisen_parameter": 1.62, "slope_cm-1_per_GPa": 3.5, "kinetic_energy_and_motion": "V 100%"}, {"frequency_cm-1": 240, "symmetry": "B2u", "allowed_in": "infrared", "gruneisen_parameter": 1.27, "slope_cm-1_per_GPa": 3.2, "kinetic_energy_and_motion": "V 100%"}, {"frequency_cm-1": 268, "symmetry": "B1u", "allowed_in": "infrared", "gruneisen_parameter": 2.03, "slope_cm-1_per_GPa": 5.7, "kinetic_energy_and_motion": "S 61%, V 39%; stretches V–S"}, {"frequency_cm-1": 287, "symmetry": "B1g", "allowed_in": "Raman", "gruneisen_parameter": 1.32, "slope_cm-1_per_GPa": 3.9, "kinetic_energy_and_motion": "S 100%"}, {"frequency_cm-1": 292, "symmetry": "Ag", "allowed_in": "Raman", "gruneisen_parameter": 1.37, "slope_cm-1_per_GPa": 4.2, "kinetic_energy_and_motion": "S 100%"}, {"frequency_cm-1": 318, "symmetry": "B3g", "allowed_in": "Raman", "gruneisen_parameter": 1.3, "slope_cm-1_per_GPa": 4.3, "kinetic_energy_and_motion": "S 100%"}, {"frequency_cm-1": 343, "symmetry": "B3u", "allowed_in": "infrared", "gruneisen_parameter": 1.43, "slope_cm-1_per_GPa": 5.1, "kinetic_energy_and_motion": "S 61%, V 39%; stretches V–S"}, {"frequency_cm-1": 356, "symmetry": "B2u", "allowed_in": "infrared", "gruneisen_parameter": 1.41, "slope_cm-1_per_GPa": 5.2, "kinetic_energy_and_motion": "S 61%, V 39%; stretches V–S"}], "bulk_modulus_GPa": 96, "percent_change_of_axes_for_1_percent_of_volume": {"a": 0.42, "b": 0.38, "c": 0.2}}, "ground_state": {"method": "r²SCAN", "program": "dft", "energy_above_hull_meV_per_atom": 0, "magnetic_order": "antiferromagnetic"}, "notes_on_the_results": {"notes": ["A separate calculation of its harmonic spectrum, by frozen waves, found no imaginary mode at its own wavevectors.", "The remaining notes are on the crystal's structure and ground state.", "Its volume ends 11% larger than in the measured structure from which it began, which is beyond the usual error.", "The crystal's relaxation began in space group Pnma with 8 atoms in the primitive cell, and ended within 0.03 Å of the higher symmetry of space group Cmcm.", "In its magnetic order, a distortion shifts atoms by up to 0.09 Å, which is averaged out in the structure that is given.", "Without a U, the gap in r²SCAN of a compound with moments on an open d shell can be several times too narrow."]}, "run_times": {"this_property": ["r²SCAN relaxation in a fixed cell, 6 runs (16 atoms, 160 k-points, spin-polarised): from 14 s (1 step) to 25 s (4 steps) on 16 vCPUs (AMD EPYC), summing to 1.8 min.", "r²SCAN finite-difference Γ-point phonons with their ground state, 3 runs (16 atoms, 96 k-points, spin-polarised): 4.5 to 6.8 min each on 16 vCPUs (AMD EPYC), summing to 16 min.", "Together these used 4.9 vCPU-hours."]}}